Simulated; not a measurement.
{"formula": "ErPdPb", "space_group": "P-62m", "property": "orbital make-up of the electronic states", "method": {"name": "r²SCAN, with Löwdin's projections of the states", "program": "our DFT code", "known_error": "In our tests on 61 crystals, our DFT code and VASP agreed within 0.05 eV on a centre and 1 point on a share nine times in ten, but another choice of orbitals often changes a share by 10 to 60% of itself, and typically moves a centre by 0.1 eV, or by 0.3 for an early metal's d and 0.7 for a metal's p."}, "notes": ["Our DFT code projects the states on free atoms' orbitals, made orthogonal by Löwdin's method, and our own script averages over energy, so counts and shares are approximate.", "A shell's centre is the mean energy of the middle 80% of its filled states, over all its element's atoms, and its marks are the means around their 10% and 90% points. Its count includes its share of the bonds, so a formally empty shell has one too.", "Energies are from the Fermi level, and states are counted down to −12 eV, or −17 for Er 5d, Pb 6s and Pb 6p. A shell may have gaps between its marks, so its centre is a mean and needn't be a level. Weight in a distant band can pull a mark far out, and the centre too.", "Densities of states are of both spins, and are converged to about 5%, except beside narrow peaks and in dips. Those at the Fermi level are averaged over about 0.1 eV, so beside a steep edge they take in its tail.", "The rest of the states lies in shells that aren't named, such as most elements' outer s, or in no orbital, as between the atoms. Most metals' empty p shells aren't projected on, so their neighbours' counts and shares take in part of that weight.", "The d shell of Er is wide enough to take in part of the neighbours' states, so its weight in the filled states and at the Fermi level can be too high.", "These states are calculated without spin–orbit coupling, which would split Pb 6p.", "The remaining notes are on the crystal's structure and ground state.", "Er is calculated as trivalent, with its 4f electrons held in the core, so their moment and levels are left out. Its PAW file is pslibrary's, regenerated with an added f projector that was set by agreement with VASP.", "The ground state's values with spin–orbit coupling are our DFT code's without it, plus the changes that VASP finds in r²SCAN, since our DFT code can't add it with our PAW files that hold 4f electrons in the core."], "caution": "The crystal's structure or ground state is in some doubt; see the notes after the results.", "values": {"filled_shells": {"Er 5d": {"electrons_per_atom": 2.0, "centre_eV": -2.53, "lower_mark_eV": -7.0, "upper_mark_eV": -0.4}, "Pd 4d": {"electrons_per_atom": 9.3, "centre_eV": -3.52, "lower_mark_eV": -4.4, "upper_mark_eV": -2.4}, "Pb 6s": {"electrons_per_atom": 1.5, "centre_eV": -9.27, "lower_mark_eV": -10.5, "upper_mark_eV": -4.5}, "Pb 6p": {"electrons_per_atom": 2.8, "centre_eV": -2.9, "lower_mark_eV": -5.2, "upper_mark_eV": -0.7}}, "states_at_the_fermi_level_per_eV_per_atom": 0.29, "mean_states_per_eV_per_atom_in_ranges_from_the_fermi_level": {"−1.5 to 0 eV": 0.47, "−0.3 to 0 eV": 0.38, "0 to 0.3 eV": 0.26, "0 to 1.5 eV": 0.51}, "shares_at_the_fermi_level_percent": {"Er 5d": 40, "Pb 6p": 26, "Pd 4d": 13, "Pb 6s": 4, "the rest": 17}, "states_at_the_fermi_level_per_eV_per_atom_of_its_element": {"Er 5d": 0.35, "Pd 4d": 0.11, "Pb 6s": 0.032, "Pb 6p": 0.23}}, "structure": {"cell": {"a": 7.774, "c": 3.796}, "sites": [["Er", "3f", 0.3972, 0, 0], ["Pd", "1a", 0, 0, 0], ["Pd", "2d", "1/3", "2/3", 0.5], ["Pb", "3g", 0.73, 0, 0.5]], "relaxed_in": "r²SCAN", "starting_structure": "a calculated one from the Materials Project"}, "ground_state": {"method": "r²SCAN", "program": "our DFT code", "energy_above_hull_meV_per_atom": 0, "magnetic_order_without_4f_moments": "none"}, "notes_on_the_results": {"notes": ["Within 1.5 eV of the Fermi level the density of states, per eV and atom and averaged over about 0.1 eV, is highest (0.82) at +1.00 eV. Within 1.5 eV of the Fermi level it is lowest (0.25) at +0.10 eV.", "The remaining notes are on the crystal's structure and ground state.", "Learned potentials relaxed some other structures of this formula and put them higher, and DFT didn't calculate them, so one may still be lower."]}, "run_times": {"this_property": ["Our DFT code, r²SCAN single point with density of states (9 atoms, 324 k-points, 1,700-point k-mesh for the density of states): 33 s on 16 vCPUs (AMD EPYC)."]}}